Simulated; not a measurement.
{"material": "amorphous Hf₆₇Zr₃₃ oxide", "family": "optical oxide films and glasses", "design": {"base": "Hf", "second": "Zr", "second_percent": 33, "third": null, "third_percent": 0, "fourth": null, "fourth_percent": 0}, "nominal_atomic_percent": {"Hf": 22.33, "O": 66.67, "Zr": 11.0}, "method": "One cell of this glass, which learned potentials quenched from the melt and DFT then relaxed. One cell's values scatter about the glass's. Springs kept the hot anions from pairing. So fast a quench leaves more disorder than a real glass has, and the composition may really crystallise or unmix. VASP then calculated the cells in r²SCAN+rVV10 at one k-point, without spin. A cell counts as relaxed if no force is over 0.15 eV/Å. A learned potential proposes how the ions follow a strain or a field, and directions in which it slides are pinned. That can leave one cell's modulus a fifth too high. The moduli are Voigt's averages, an upper bound. Neighbours are counted within 1.32 times the cation's usual distance to its three nearest anions, and their means are over the cations. The mean bond length averages each kind of bond's median. The formation energy is from the elements' crystals and molecules, whose runs had their own cutoff and k-meshes, with no correction. The electrons' responses are plain r²SCAN's. The spectrum is of independent electrons on a finer mesh, with the empty bands raised by HSE06's shift. Tauc's line is fitted where α is 30,000 to 200,000 per cm, and no gap is given where it ends well below the cells' lowest transitions. The index is at 633 nm, from ε∞ in a finite field, with that spectrum's dispersion.", "check_against_measurements": {"summary": "Against measurements on dense films and bulk glasses of oxides and oxynitrides, this method's mean error, and its root-mean-square error in a change, were: density 1% low and 5% (45 cases); Young's modulus 18% low and 21% (29 cases); index 1% high and 3% (34 cases); dielectric constant κ 3% low and 37% (76 cases); Tauc gap 13% low and 23% (31 cases, and 1 with no value). Over amorphous materials of all sorts, they were 1% high and 2% for 50 bond lengths, and 1% high and 13% for 53 coordination numbers. No formation energy or thermal conductivity was compared.", "properties": {"density": {"bar": "met", "least_change_taken_as_resolved": "12%"}, "Young's modulus": {"bar": "missed, with an error in a change of 21% (23% among films), against a bar of 11% and 64% for predicting no change", "least_change_taken_as_resolved": "26%"}, "refractive index": {"bar": "missed, with an error in a change of 4.1% among films, against a bar of 3.5% and 19% for predicting no change", "least_change_taken_as_resolved": "7%"}, "dielectric constant κ": {"bar": "missed, with an error in a change of 37% (45% among films), against a bar of 15% and 90% for predicting no change", "least_change_taken_as_resolved": "57%"}, "Tauc gap": {"bar": "missed, with an error in a change of 23%, against a bar of 9% and 39% for predicting no change", "least_change_taken_as_resolved": "26%"}, "mean bond length": {"bar": "missed, with an error in a change of 2.7% among films, against a bar of 2% and 22% for predicting no change", "least_change_taken_as_resolved": "4%"}, "mean coordination number": {"bar": "missed, with an error in a change of 13% (15% among films), against a bar of 10% and 69% for predicting no change", "least_change_taken_as_resolved": "17%"}}}, "known_limit": "In the comparison with measurements, five of nine films with much La or Zr had a calculated κ of 1.6 to 1.8 times the measured one, though two of LaLuO₃ had a third too little. So a rise in κ that comes from adding either may not be real.", "atoms_in_the_cell": {"Hf": 22, "O": 66, "Zr": 11}, "density_g_per_cm3": 8.044, "youngs_modulus_gpa": 132.862, "mean_coordination": 6.394, "mean_bond_length_angstrom": 2.116, "formation_energy_ev_per_atom": -3.697, "static_dielectric_constant": 19.916, "refractive_index": 2.116, "tauc_gap_ev": 5.263, "bulk_modulus_gpa": 120.82, "shear_modulus_gpa": 50.452, "electronic_dielectric_constant": 4.34, "hse06_gap_between_levels_at_gamma_ev": 5.046, "failures": [], "structure_from_the_learned_potential": {"cubic_cell_side_angstrom": 10.732, "positions_angstrom": {"Hf": [[4.433, 0.071, 4.762], [9.377, 10.065, 7.364], [9.555, 3.055, 7.453], [6.892, 6.644, 1.141], [3.934, 2.063, 1.021], [9.701, 4.446, 4.328], [7.603, 1.094, 4.871], [7.37, 3.188, 2.186], [4.875, 6.348, 8.822], [9.285, 1.499, 10.244], [6.093, 8.844, 6.936], [7.963, 8.737, 9.845], [0.418, 10.069, 4.62], [2.36, 3.56, 9.151], [4.071, 0.834, 8.652], [5.791, 6.197, 4.046], [1.46, 6.821, 10.193], [6.195, 3.427, 9.682], [4.292, 3.285, 4.134], [8.58, 7.274, 4.731], [2.54, 8.925, 7.111], [6.824, 4.007, 6.323]], "O": [[7.297, 0.161, 2.905], [5.051, 4.788, 5.477], [6.292, 7.807, 8.719], [10.021, 6.054, 5.706], [7.905, 2.246, 6.565], [0.044, 0.394, 0.391], [1.082, 8.559, 0.418], [3.473, 9.366, 1.402], [1.58, 7.717, 8.442], [4.956, 6.68, 2.142], [2.196, 1.186, 1.687], [1.018, 0.784, 5.844], [6.33, 10.378, 5.499], [3.466, 3.679, 2.246], [4.747, 1.139, 2.758], [10.646, 5.814, 8.885], [10.634, 6.139, 0.728], [2.581, 4.153, 5.082], [5.934, 4.698, 8.068], [6.517, 7.516, 5.498], [6.458, 8.592, 0.678], [7.652, 5.241, 4.864], [1.673, 7.098, 6.094], [4.205, 7.566, 7.19], [4.603, 0.357, 10.721], [0.247, 3.683, 3.028], [4.372, 10.213, 7.045], [1.247, 8.785, 3.202], [9.715, 8.665, 8.848], [8.33, 2.854, 3.94], [10.611, 3.134, 0.01], [5.786, 1.861, 8.649], [7.472, 9.908, 8.08], [5.694, 5.499, 10.635], [9.155, 8.574, 1.102], [3.897, 6.836, 4.464], [4.912, 9.295, 3.449], [9.741, 1.112, 8.321], [7.321, 7.101, 3.037], [3.229, 2.298, 7.574], [2.019, 4.863, 10.62], [3.237, 5.133, 8.025], [5.841, 2.289, 5.066], [3.236, 1.696, 4.816], [8.298, 3.241, 9.574], [4.182, 3.598, 10.32], [8.159, 6.666, 10.247], [0.825, 3.242, 7.941], [8.931, 1.893, 1.537], [2.595, 1.691, 10.016], [10.505, 3.235, 5.7], [5.868, 4.3, 3.038], [0.453, 9.213, 6.612], [3.55, 6.891, 10.205], [9.215, 0.05, 5.47], [2.589, 10.058, 8.908], [8.087, 10.657, 0.005], [8.079, 4.783, 1.305], [8.834, 8.191, 6.5], [10.55, 0.569, 3.098], [8.464, 4.638, 7.323], [2.286, 6.648, 1.903], [9.795, 6.224, 3.289], [9.522, 8.859, 3.692], [6.13, 2.483, 0.805], [2.792, 9.575, 5.031]], "Zr": [[10.655, 7.607, 2.133], [3.14, 5.828, 6.081], [1.757, 2.508, 6.11], [0.406, 2.178, 1.835], [9.467, 5.029, 10.361], [2.02, 10.324, 0.186], [3.729, 5.39, 1.041], [9.006, 10.401, 1.998], [10.581, 7.175, 7.293], [3.156, 8.139, 3.04], [5.443, 10.101, 1.653]]}}, "structure_relaxed_by_dft": {"cubic_cell_side_angstrom": 10.731, "positions_angstrom": {"Hf": [[4.443, 0.079, 4.749], [9.407, 10.07, 7.376], [9.547, 3.065, 7.468], [6.895, 6.633, 1.149], [3.935, 2.062, 1.013], [9.701, 4.448, 4.325], [7.612, 1.092, 4.874], [7.358, 3.16, 2.19], [4.876, 6.357, 8.826], [9.267, 1.494, 10.241], [6.104, 8.847, 6.932], [7.958, 8.727, 9.834], [0.401, 10.067, 4.616], [2.362, 3.559, 9.144], [4.074, 0.832, 8.644], [5.795, 6.197, 4.045], [1.447, 6.815, 10.174], [6.191, 3.448, 9.69], [4.284, 3.281, 4.13], [8.581, 7.273, 4.733], [2.546, 8.93, 7.112], [6.823, 4.012, 6.324]], "O": [[7.304, 0.206, 2.909], [5.051, 4.789, 5.472], [6.298, 7.813, 8.722], [10.02, 6.051, 5.697], [7.913, 2.262, 6.56], [0.025, 0.383, 0.401], [1.087, 8.548, 0.412], [3.475, 9.357, 1.397], [1.584, 7.72, 8.429], [4.963, 6.672, 2.144], [2.192, 1.174, 1.673], [1.003, 0.788, 5.843], [6.333, 10.378, 5.5], [3.468, 3.666, 2.247], [4.735, 1.134, 2.751], [10.64, 5.814, 8.887], [10.635, 6.139, 0.728], [2.585, 4.155, 5.084], [5.925, 4.706, 8.069], [6.527, 7.513, 5.5], [6.464, 8.582, 0.681], [7.65, 5.24, 4.862], [1.68, 7.094, 6.092], [4.218, 7.565, 7.189], [4.602, 0.348, 10.702], [0.256, 3.679, 3.03], [4.386, 10.203, 7.058], [1.252, 8.801, 3.203], [9.723, 8.664, 8.856], [8.332, 2.855, 3.945], [10.602, 3.124, 0.006], [5.776, 1.881, 8.657], [7.491, 9.905, 8.07], [5.691, 5.499, 10.627], [9.152, 8.558, 1.107], [3.908, 6.852, 4.475], [4.923, 9.297, 3.444], [9.743, 1.118, 8.323], [7.326, 7.102, 3.04], [3.227, 2.3, 7.574], [2.012, 4.859, 10.62], [3.234, 5.144, 8.037], [5.839, 2.277, 5.05], [3.232, 1.696, 4.818], [8.29, 3.236, 9.555], [4.176, 3.608, 10.328], [8.158, 6.662, 10.251], [0.822, 3.229, 7.948], [8.928, 1.898, 1.533], [2.61, 1.697, 10.015], [10.508, 3.259, 5.713], [5.869, 4.293, 3.035], [0.462, 9.215, 6.607], [3.541, 6.88, 10.21], [9.21, 0.041, 5.479], [2.572, 10.069, 8.898], [8.08, 10.65, 0.007], [8.069, 4.76, 1.308], [8.845, 8.195, 6.503], [10.54, 0.572, 3.099], [8.452, 4.653, 7.322], [2.282, 6.643, 1.925], [9.788, 6.22, 3.283], [9.525, 8.857, 3.689], [6.115, 2.476, 0.8], [2.804, 9.586, 5.042]], "Zr": [[10.664, 7.605, 2.132], [3.15, 5.828, 6.082], [1.745, 2.513, 6.108], [0.404, 2.178, 1.831], [9.464, 5.023, 10.371], [2.007, 10.321, 0.179], [3.715, 5.39, 1.039], [9.007, 10.398, 1.993], [10.582, 7.177, 7.284], [3.158, 8.14, 3.052], [5.432, 10.093, 1.635]]}}, "run_times": ["melt and quench on the learned potential PET-MAD-S 1.6 (with VASP's single points, to correct its pressure), 6 runs (99 to 102 atoms): 6,567 to 11,478 s each on 4 vCPUs (AMD EPYC).", "r²SCAN+rVV10 relaxation in VASP, 6 runs (99 to 102 atoms): 400 to 1,282 s each on 16 vCPUs (AMD EPYC, Intel Xeon).", "r²SCAN response to a field in VASP, 4 runs (99 to 102 atoms): 1,386 to 2,286 s each on 16 vCPUs (AMD EPYC).", "r²SCAN+rVV10 force constants in VASP, 4 runs (99 to 102 atoms): 801 to 1,277 s each on 16 vCPUs (AMD EPYC).", "r²SCAN+rVV10 elastic constants in VASP, 6 runs (99 to 102 atoms): 949 to 1,501 s each on 16 vCPUs (AMD EPYC, Intel Xeon).", "HSE06 levels in VASP, 4 runs (99 to 102 atoms): 182 to 296 s each on 16 vCPUs (AMD EPYC, Intel Xeon).", "r²SCAN optical spectrum in VASP, 4 runs (99 to 102 atoms): 614 to 939 s each on 16 vCPUs (AMD EPYC)."]}